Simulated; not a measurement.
{"film": "amorphous In–Ga–Zn oxide (In:Ga:Zn = 3:1:2)", "defect": "one added H", "method": "Plane-wave PAW DFT in VASP 6.6.1, with the potentials In_d, Ga_d_GW, Zn, O and H, at 450 eV, in a periodic amorphous cell of about 72 metal atoms, made self-consistent at the one k-point (¼, ¼, ¼). Each run begins with a rough one in PBEsol, which in a charged cell gives a BRMIX warning, as it starts from neutral atoms. Every run is a single point at a structure that r²SCAN relaxed in our DFT code, in a cell that a learned potential had quenched. A defect's structure is a minimum from a search about one site. It needn't be the lowest there, nor its charge the stable one. The cell has one defect for about 100 O, and a uniform background cancels any charge. Its O are matched to the perfect film's by the least movement, which also names any vacant site, and a distance from the defect is from the nearest of that site and its H. r²SCAN and LAK are meta-GGAs, and HSE06 is a screened hybrid. A quadrupole coupling, as NMR sees it, is C_Q = eQV_zz/h, where V_zz is the largest principal value in size of the electric field gradient at the nucleus, with the atoms at rest and no spin. η is that tensor's asymmetry, from 0 to 1, and near 1 the sign of C_Q means little. Q is 2.85783 for ²H, −25.58 for ¹⁷O, 772 for ¹¹⁵In, 107 for ⁷¹Ga and 122 for ⁶⁷Zn, in mb (Pyykkö, Mol. Phys. 116, 1328, 2018), the last good to 8%. The cores are frozen, so their polarisation is left out. The atoms described are any H, any hydroxyl's O, the nearest metal to any H on metal and, where electrons are trapped, the nearby metal or pair of metals whose spheres gain most s electrons in r²SCAN. Beside an H, those must also match the metals that hold the electrons in our DFT code. If that leaves no O or no metal, the most changed one is added, which is that within 4 Å whose 1s level the defect moves most, up or down. In, Ga and Zn count as bonded to O within 2.65, 2.35 and 2.5 Å, and to H within 2.45, 2.2 and 2.25, and H to O within 1.3.", "film's_making": "The film is modelled by 7 cubic, periodic and stoichiometric cells of 168 atoms, with no surface and no hydrogen of their own. A learned potential cooled each from a melt, at 10 K/ps from 1,900 to 700 K, at no pressure. 1 more of this film's cells was dropped for beginning to crystallise. r²SCAN relaxed the cells to zero pressure, though a cube keeps a shear stress of about 1 GPa, and aged them: it put a vacancy (neutral, and +2) or a proton at each O, or a hydride beside each metal atom, relaxed, undid that and relaxed again, and kept any form that was over 0.04 eV lower with no O–O or metal–metal bond. A wider search can still find lower ones. A sputtered or ALD film isn't made so, and its structure may differ.", "known_errors": "Against PySCF's r²SCAN with all electrons in 11 small molecules, the gradients at In, Ga and Zn were on average 10 to 12% too small with the usual potentials, and 2 to 4% with semicore ones, which free the next s and p shells. With either they were about 4% too small at O, and 3% too large at H. In four cells of amorphous InGaZnO₄, semicore potentials raised In's by 10%, Ga's by 9% and Zn's by 4%. No value here is corrected for that. In five defects' cells with the usual potentials, a cutoff of 600 eV or four k-points moved an element's in r²SCAN by under 1% on average. No larger cell was tried, and no second code has repeated a film.", "lab_check": "Against seven measured couplings of Zn, Ga and O in crystalline oxides and hydroxides, r²SCAN's median miss was 20%, which misses our bar of 15%, LAK's 20% and HSE06's 18%. r²SCAN's were 20 to 26% too small at three Ga, 43% at the one Zn, and up to 17% too large at three O. With semicore potentials, which we tried afterwards, its median miss was 18%. We found none at In or H, or in a film.", "series": "Quadrupole couplings: added H atoms in amorphous In–Ga–Zn oxide (In:Ga:Zn = 3:1:2)", "cell": {"name": "cell 2, site 145", "atoms_with_no_defect": "In36 Ga12 Zn24 O96", "side_Å": 12.87, "film's_density_g/cm³": 6.19}, "charge": "−1", "hydrogen_is": "H on metal", "atoms_within_4_Å_of_the_defect_or_described_below,_by_their_numbers_in_this_cell,_xyz_in_Å": "H 168: 0.00 0.00 0.00; Zn 60: -0.79 1.01 -1.04; Zn 51: 0.16 -0.04 1.72; O 99: 1.34 1.67 1.59; O 96: -1.79 -0.55 1.94; O 145: 1.88 1.02 -1.70; O 159: 1.04 -2.27 -1.18; O 147: -0.83 0.01 -2.81; In 9: 1.20 -0.70 -2.63; O 152: -2.68 1.29 -0.69; O 73: -0.07 2.91 -0.99; O 136: 1.02 -1.65 2.48; O 108: -2.63 -1.60 -0.77; In 2: 3.06 1.06 0.15; Ga 45: 0.96 3.16 0.52; In 8: 1.99 -2.70 0.82; O 127: 3.29 -0.93 0.89; O 138: -1.45 2.74 1.75; In 3: -3.56 -0.27 0.47; Zn 52: -2.29 -1.25 -2.60; Ga 44: -2.26 -2.34 1.93; O 91: -0.54 1.03 3.64; Ga 38: -2.21 1.33 2.87; Ga 46: 1.51 2.84 -2.26", "about_this_form": ["This form is a minimum in r²SCAN, but not in HSE06. Relaxing it in HSE06 in our DFT code led to another structure, with a move of 0.6 Å. All values here, HSE06's included, are at r²SCAN's structure.", "This form came from a search for H on metal, which usually isn't the lowest at this charge: in r²SCAN a hydroxyl beside a metal–metal bond is often lower.", "The film doesn't go back once this defect is undone, so its changes include a lasting rearrangement."], "nuclei": [{"nucleus": "²H of atom 168", "is": "an H on metal", "neighbours_(and_how_many_O_each_metal_has)": "Zn at 1.65 Å (3 O), Zn at 1.72 Å (4 O); nearest O at 2.67 and 2.70 Å", "C_Q_MHz": {"r²SCAN": 0.069, "LAK": 0.071, "HSE06": 0.072}, "η": {"r²SCAN": 0.27, "LAK": 0.27, "HSE06": 0.27}}, {"nucleus": "¹⁷O of atom 91", "is": "the most changed O within 4 Å", "neighbours_(and_how_many_O_each_metal_has)": "Ga at 1.87 Å (5 O), Zn at 1.97 Å (4 O), In at 2.07 Å (6 O), Zn at 2.32 Å (4 O)", "from_the_defect_Å": 3.83, "in_the_perfect_film": "Ga at 1.84 Å (4 O), Zn at 1.95 Å (4 O), Zn at 2.06 Å (4 O), In at 2.13 Å (6 O)", "moved_from_there_Å": 0.13, "in_the_perfect_film_in_r²SCAN": {"C_Q_MHz": -2.23, "η": 0.21}, "C_Q_MHz": {"r²SCAN": -2.98, "LAK": -2.93, "HSE06": -3.09}, "η": {"r²SCAN": 0.58, "LAK": 0.55, "HSE06": 0.55}}, {"nucleus": "⁶⁷Zn of atom 60", "is": "the nearest metal to an H on metal", "neighbours": "O at 1.94, 2.03 and 2.03 Å; H at 1.65 Å; nearest metal In at 3.06 Å", "from_the_defect_Å": 1.65, "in_the_perfect_film": "O at 1.94, 1.95, 2.01 and 2.01 Å; nearest metal Zn at 2.74 Å", "moved_from_there_Å": 2.15, "in_the_perfect_film_in_r²SCAN": {"C_Q_MHz": 13.8, "η": 0.86}, "C_Q_MHz": {"r²SCAN": -10.7, "LAK": -11.1, "HSE06": -11.1}, "η": {"r²SCAN": 0.53, "LAK": 0.5, "HSE06": 0.49}}], "other_atoms_within_4_Å": {"columns": "the atom (and its neighbours), its distance from the defect in Å, C_Q in MHz in the perfect film in r²SCAN, the same here in r²SCAN, LAK and HSE06, and η here in r²SCAN", "rows": ["Zn 51 (4 O and 1 H, was 4 O) 1.72 25.3 14.4 14.6 14.5 0.47", "O 99 (In2GaZn) 2.67 2.11 3.60 3.38 3.82 0.30", "O 96 (InGa2Zn, was InGaZn) 2.70 5.08 -4.38 -4.23 -4.51 0.54", "O 145 (In2Ga) 2.73 5.09 5.33 5.05 5.56 0.16", "O 159 (In2Ga) 2.76 6.77 6.56 6.17 6.80 0.42", "O 147 (InZn3, was In2Zn2) 2.93 -3.25 3.16 3.08 3.23 0.76", "In 9 (5 O) 2.97 -110 114 113 121 0.79", "O 152 (In3Zn) 3.05 2.74 1.49 1.46 1.50 0.80", "O 73 (Ga2Zn2) 3.07 -3.34 -2.13 -2.08 -2.19 0.96", "O 136 (In2Zn2) 3.15 -2.65 -2.05 -1.94 -2.23 0.61", "O 108 (In2Zn) 3.18 3.38 4.03 3.65 4.29 0.83", "In 2 (6 O) 3.24 -143 -105 -104 -112 0.52", "Ga 45 (4 O, was 5 O) 3.35 -17.0 -13.2 -13.2 -13.8 0.18", "In 8 (6 O, was 5 O) 3.45 122 85 82 90 0.11", "O 127 (In3) 3.53 5.97 5.98 5.52 6.33 0.50", "O 138 (In3Ga, was In2Ga2) 3.56 -2.60 3.04 2.88 3.19 0.50", "In 3 (6 O) 3.60 186 -110 -110 -116 0.50", "Zn 52 (4 O) 3.68 -30.4 -13.6 -13.7 -14.1 0.30", "Ga 44 (4 O) 3.79 11.2 -13.1 -13.3 -13.8 0.30", "Ga 38 (5 O, was 4 O) 3.86 28.4 -36.3 -36.5 -37.8 0.19", "Ga 46 (6 O, was 5 O) 3.93 12.5 10.6 10.7 10.9 0.16"]}, "run_times": ["r²SCAN ground state, with core levels and field gradients, in VASP, 2 runs (168 to 169 atoms): 432 to 549 s each on 16 vCPUs (AMD EPYC).", "LAK ground state, with core levels and field gradients, in VASP (169 atoms): 1,031 s on 16 vCPUs (AMD EPYC).", "HSE06 ground state, with core levels and field gradients, in VASP (169 atoms): 2,722 s on 16 vCPUs (Intel Xeon)."]}